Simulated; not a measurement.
{"formula": "Zr2Mn17", "space_group": "Cm", "property": "orbital make-up of the electronic states", "method": {"name": "r²SCAN, with Löwdin's projections of the states", "program": "our DFT code", "known_error": "In our tests on 61 crystals, our DFT code and VASP agreed within 0.05 eV on a centre and 1 point on a share nine times in ten, but another choice of orbitals often changes a share by 10 to 60% of itself, and typically moves a centre by 0.1 eV, or by 0.3 for an early metal's d and 0.7 for a metal's p."}, "notes": ["Our DFT code projects the states on free atoms' orbitals, made orthogonal by Löwdin's method, and our own script averages over energy, so counts and shares are approximate.", "A shell's centre is the mean energy of the middle 80% of its filled states, over all its element's atoms, and its marks are the means around their 10% and 90% points. Its count includes its share of the bonds, so a formally empty shell has one too.", "Energies are from the Fermi level, and states are counted down to −12 eV, or −17 for Zr 4d. A shell may have gaps between its marks, so its centre is a mean and needn't be a level. Weight in a distant band can pull a mark far out, and the centre too.", "Densities of states are of both spins, and are converged to about 5%, except beside narrow peaks and in dips. Those at the Fermi level are averaged over about 0.1 eV, so beside a steep edge they take in its tail.", "The rest of the states lies in shells that aren't named, such as most elements' outer s, or in no orbital, as between the atoms. Most metals' empty p shells aren't projected on, so their neighbours' counts and shares take in part of that weight.", "The remaining notes are on the crystal's structure and ground state.", "A non-collinear magnetic order, of which none was calculated, may be lower.", "r²SCAN can give a metal moments that are too large, or that the real one lacks, and can choose the wrong order.", "r²SCAN's large moments on Mn made several metals' volumes over 5% too large in our tests."], "caution": "The crystal's structure or ground state is in some doubt; see the notes after the results.", "values": {"filled_shells": {"Zr 4d": {"electrons_per_atom": 3.2, "centre_eV": -1.8, "lower_mark_eV": -4.4, "upper_mark_eV": -0.4}, "Mn 3d": {"electrons_per_atom": 5.6, "centre_eV": -3.28, "lower_mark_eV": -4.6, "upper_mark_eV": -1.2}}, "states_at_the_fermi_level_per_eV_per_atom": 0.66, "mean_states_per_eV_per_atom_in_ranges_from_the_fermi_level": {"−1.5 to 0 eV": 0.75, "−0.3 to 0 eV": 0.53, "0 to 0.3 eV": 0.8, "0 to 1.5 eV": 1.26}, "shares_at_the_fermi_level_percent": {"Mn 3d": 68, "Zr 4d": 15, "the rest": 17}, "states_at_the_fermi_level_per_eV_per_atom_of_its_element": {"Zr 4d": 0.94, "Mn 3d": 0.5}}, "structure": {"cell": {"a": 9.972, "b": 8.9, "c": 6.678, "beta": 99.34}, "sites": [["Zr", "2a", 0, 0, 0], ["Zr", "2a", 0.2958, 0, 0.7102], ["Mn", "2a", 0.0037, 0, 0.5034], ["Mn", "2a", 0.3023, 0, 0.2182], ["Mn", "2a", 0.5653, 0, 0.4894], ["Mn", "2a", 0.6733, 0, 0.8902], ["Mn", "2a", 0.757, 0, 0.2736], ["Mn", "4b", 0.0015, 0.3467, 0.047], ["Mn", "4b", 0.0609, 0.2488, 0.718], ["Mn", "4b", 0.1411, 0.2066, 0.3571], ["Mn", "4b", 0.2557, 0.2503, 0.0097], ["Mn", "4b", 0.3123, 0.3466, 0.6546], ["Mn", "4b", 0.4003, 0.2366, 0.3652]], "relaxed_in": "r²SCAN", "starting_structure": "a calculated one from the Alexandria database"}, "ground_state": {"method": "r²SCAN", "program": "our DFT code", "energy_above_hull_meV_per_atom": 79, "magnetic_order": "antiferromagnetic", "kind_of_order_is_decided_in_this_method": false}, "notes_on_the_results": {"notes": ["Within 1.5 eV of the Fermi level the density of states, per eV and atom and averaged over about 0.1 eV, is highest (1.73) at +0.60 eV. Within 1.5 eV of the Fermi level it is lowest (0.51) at −0.15 eV.", "The remaining notes are on the crystal's structure and ground state.", "The crystal's relaxation began in space group R-3m with 19 atoms in the primitive cell, and didn't keep that symmetry.", "The magnetic order is undecided, since the lowest states are too close to rank with confidence."]}, "run_times": {"this_property": ["Our DFT code, r²SCAN single point with density of states (38 atoms, 100 k-points, 648-point k-mesh for the density of states, spin-polarised): 51 min on 16 vCPUs (Intel Xeon)."]}}